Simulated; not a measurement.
{"formula": "Zr10Sn3Sb3", "space_group": "P-62m", "property": "optical response and colour of a metal", "method": {"name": "r²SCAN", "program": "dft", "known_error": "In our tests on 21 metals, its reflectance near 633 nm missed the measured one by 4 percentage points in the median, but by 19 to 28 in copper, TiN and AuAl₂, and in an earlier test by 38 in VN."}, "notes": ["The spectrum is that of independent particles, without local fields or spin–orbit coupling. The free electrons' damping isn't calculated, but taken as 0.1 eV. The transitions between bands are smeared by 0.1 eV, and their lifetimes, which would smooth peaks and dips, are left out.", "A reflectance is a flat surface's at normal incidence, and the colour is that of its mirror reflection in daylight. They and ε are means over polarisations. The film is free-standing and has that mean ε, and the sunlight is AM1.5G. The sphere is far smaller than the wavelength, and a value for a range is a mean over photon energy.", "The lowest plasmon is taken as the first energy at which ε₁ rises through zero with an ε₂ under 2, or under 5 if that zero is sharp. The strongest peak of energy loss can lie far higher. Over 8 eV ε₁ often grazes zero, so the plasmon can be many eV wide, and another zero could have counted. Its energy hasn't been tested against measurement."], "structure": {"cell": {"a": 8.508, "c": 5.778}, "sites": [["Zr", "3f", 0.2536, 0, 0], ["Zr", "3g", 0.7503, 0, 0.5], ["Zr", "4h", "1/3", "2/3", 0.2492], ["Sn", "3f", 0.6125, 0, 0], ["Sb", "3g", 0.3897, 0, 0.5]], "relaxed_in": "r²SCAN", "starting_structure": "a calculated one from the Alexandria database"}, "values": {"unscreened_plasma_energy_of_free_electrons_eV": 2.47, "least_unscreened_plasma_energy_over_polarisations_eV": 1.57, "polarisation_of_plasmon_and_onset": "along c", "lowest_plasmon_eV": 16.8, "interband_onset_eV": null, "reflectance_percent": {"450 nm": 47, "550 nm": 49, "633 nm": 51, "650 nm": 51}, "permittivity_at_633_nm": {"ε1": 1.4, "ε2": 18}, "interband_ε2": {"0.5 eV": 57, "0.75 eV": 36, "1 eV": 27, "1.25 eV": 24, "1.5 eV": 25, "2 eV": 18, "3 eV": 11, "5 eV": 11}, "colour_CIELAB": {"L*": 76, "a*": -1, "b*": 2, "C*": 3}, "sunlight_absorbed_by_an_opaque_piece_percent": 47, "daylight_through_a_10_nm_film_percent": 26, "width_of_hyperbolic_range_eV": 0.0, "absorption_of_a_small_sphere_in_water_um2_per_um3": {"400 to 700 nm": 16, "700 to 1350 nm": 5.2}, "mean_interband_ε2_from_800_to_2500_nm": 32}, "ground_state": {"method": "r²SCAN", "program": "dft", "energy_above_hull_meV_per_atom": 10, "magnetic_order": "none"}, "notes_on_the_results": {"notes": ["The free electrons' plasma energy is 2.47 eV (1.6 across c and 3.7 along c). The plasmon is given for light polarised along c, where the crystal conducts best. That polarisation's ε₁ first rises through zero at 1.24 eV, but with an ε₂ of 21 that is too damped to count as a plasmon. The lowest zero that is sharp, or has little loss, is the plasmon at 16.80 eV.", "For light polarised along c, the ε₂ of the transitions between bands is already over 1 at 0.3 eV, the lowest energy that is looked at, so no onset is given. A clear window, in which it stays under 1 just above the plasmon, is looked for only where the plasmon lies under 5 eV.", "At 633 nm, by axis, ε is 3.3 + 17i across c and −2.5 + 22i along c. Depending on the polarisation, it reflects 48% across c and 57% along c, a contrast of 10 points by the unrounded values.", "The absorption of a small sphere of it in water has no strong, clear peak between 0.5 and 5 eV, but rises to 41 μm² per μm³ by 5 eV. The sphere's plasmon needs ε₁ near −3.5 and a small ε₂.", "From 0.3 eV, the lowest energy that is looked at, to 1.24 eV, ε₁ is negative for one polarisation and positive for another, and that is the widest of several such stretches. But to count as hyperbolic it has to be larger in size than ε₂ in both, and no such range is 0.05 eV wide. Within that stretch it comes nearest at 0.76 eV, where ε is 12 + 35i across c and −29 + 41i along c."]}, "run_times": {"this_property": ["r²SCAN single point with independent-particle optics (16 atoms, 200 k-points, 257 bands, k·p interpolation between the k-points): 3.8 min on 4 vCPUs (AMD EPYC)."]}}